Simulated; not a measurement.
{"formula": "Fr2PdI2Cl4", "space_group": "I4/mmm", "property": "refractive index and optical absorption", "method": {"name": "r²SCAN+rVV10 by independent particles, moved to HSE06's gap, without excitons, local fields, phonons or spin–orbit coupling", "program": "dft", "known_error": "In our tests on 54 crystals with direct gaps over 1.2 eV, it missed the refractive index measured below the gap by 3% on average, while Abbe numbers were about a quarter too high, and absorption near the edge was often only half the measured."}, "notes": ["If p, d or f levels of I form a band edge, spin–orbit coupling mixes them, which can brighten a weak or forbidden transition, though not one that parity forbids.", "The onsets share the error of HSE06's gap. We have no test on such crystals, and in our tests on nine compounds of Pd, Pt or Ir without moments, none an oxide, fluoride or chloride, HSE06 missed the measured gap by 0.3 eV on average, either way.", "Coordinates of k are in the reciprocal axes of the conventional cell.", "The remaining notes are on the crystal's structure and ground state.", "Nearly all the compounds of Fr from which the hull is built are copies of like elements' compounds, so a missing competing phase is likelier than usual.", "With spin–orbit coupling a gap in r²SCAN+rVV10 is usually too narrow, so it needn't be nearer the real one than the gap without."], "caution": "Some of these results are doubtful; see the notes after them.", "values": {"refractive_index_at_long_wavelengths": 2.5, "electronic_permittivity": 6.67, "refractive_index_at_589_nm": 2.68, "refractive_index_at_589_nm_by_polarisation": {"across c": 2.19, "along c": 3.66}, "birefringence_at_long_wavelengths": 1.342, "birefringence_at_589_nm": 1.477, "abbe_number": null, "onset_of_direct_absorption_at_1_per_μm_eV": 1.85, "onset_above_band_gap_eV": 0.25, "onset_of_direct_absorption_at_10_per_μm_eV": 1.91, "direct_absorption_at_589_nm_per_μm": 45, "efficiency_of_an_ideal_solar_cell_0.5_μm_thick_by_direct_absorption_percent": 22.5}, "structure": {"cell": {"a": 8.172, "c": 8.862}, "sites": [["Fr", "4d", 0, 0.5, 0.25], ["Pd", "2a", 0, 0, 0], ["I", "4e", 0, 0, 0.3401], ["Cl", "8h", 0.2004, 0.2004, 0]], "relaxed_in": "r²SCAN+rVV10", "starting_structure": "a guess, made by putting other elements into another crystal's structure, with its cell estimated from like compounds, by learned potentials and a fit to DFT's volumes"}, "ground_state": {"method": "r²SCAN+rVV10", "program": "dft", "energy_above_hull_meV_per_atom": 0, "magnetic_order": "none"}, "notes_on_the_results": {"notes": ["Every transition is moved up by 0.64 eV, which makes the least direct gap 1.77 eV, as in HSE06. The band gap in HSE06 is 1.61 eV, and without phonons nothing is absorbed between the two.", "The transition across r²SCAN+rVV10's least direct gap, at the zone-boundary point k = (0.5, 0.5, 0), is weak: its Kane energy 2|p|²/m is 0.05 eV, as a mean over polarisations (0.07 across c and 0.00 along c). The first transition at that point whose mean Kane energy is 1 eV or more lies 0.22 eV higher.", "The polarisations' onsets lie close together: their spread, from where one reaches 1 per μm to where all do, is 0.02 eV.", "Up to 9 eV, the mean ε₂, smoothed by 0.1 eV, has peaks of 20 at 2.0 eV, 5.0 at 3.5 eV, 4.7 at 5.5 eV and 4.8 at 8.7 eV.", "Light of 589 nm lies above the direct gap, so the index there is the real part of a complex one, which we haven't tested and which can change fast with the wavelength. The mean index doesn't rise from 656 nm to 486, where it is 4.45 and 1.95, so it has no Abbe number.", "The mean indices, the absorption, its onsets and the efficiency are from n and k averaged over the three principal polarisations, whose permittivities are the eigenvalues of the complex tensor. The electronic permittivity is the mean of those eigenvalues in the static limit, and so needn't be the mean index squared. At 589 nm the three polarisations have indices of 2.19, 2.19 and 3.66, and coefficients 4πk/λ of 2.6, 2.6 and 130 per μm. Where the polarisations differ much, a real film or powder can be far from their mean, depending on its grains' size and orientation. Strong transitions at lower photon energies push at least one polarisation's ε₁ near or below zero there. Local fields and those transitions' lifetimes would move and weaken that resonance, so the values at this wavelength are only rough.", "Sunlight (AM1.5G) offers 25.3 mA/cm² above the band gap of 1.61 eV, of which a film 500 nm thick on a mirror, with no reflection at its front, absorbs 18.8 by direct transitions. With only the radiative loss of a perfect absorber with that gap, a film's efficiency would be 22.5%.", "Spin–orbit coupling, which is left out, narrows the least direct gap by 0.16 eV, and may move the onsets by as much.", "The remaining notes are on the crystal's structure and ground state.", "In our tests on compounds of Rh, Ir, Pd, Pt or Au with oxygen or a halogen, so narrow a gap in r²SCAN+rVV10 was typically 45 to 65% narrower than HSE06's, which may itself be too wide."]}, "run_times": {"this_property": ["HSE06 single point with band energies (9 atoms, 75 k-points, bands at 6 k-points): 33 s on 32 vCPUs (Intel Xeon).", "r²SCAN+rVV10 single point with independent-particle optics, 2 runs (9 atoms, 4×4×4 k-mesh): 44 s (1 k-point for the optics, 21 empty bands) and 11 min (57 empty bands, k·p interpolation between the k-points) on 4 vCPUs (Intel Xeon).", "Together these used 65 vCPU-minutes."]}}